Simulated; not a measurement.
{"formula": "TiTaCo", "space_group": "Fmmm", "property": "Bader charges", "method": {"name": "r²SCAN, with Bader's analysis of the density", "program": "our DFT code", "known_error": "In our tests on over 100 crystals, our DFT code's and VASP's mean charges of an element differed by 0.01 e in the median, and by about 0.3 e at most, in perchlorates, where our DFT code's match a calculation with all the electrons."}, "notes": ["A Bader charge is not an oxidation state: in a salt it's usually smaller, and in an alloy it also counts how the atoms share the space.", "Our own script averages the atoms' charges, and gives any maximum of the density on a bond between two like atoms of a non-metal or metalloid to those atoms.", "Electrons between the atoms, as in an electride, count as an atom's unless the density has a maximum there.", "The values leave out spin–orbit coupling.", "The remaining notes are on the crystal's structure and ground state.", "r²SCAN puts the magnetic metals Cr, Fe and Co too low in energy beside many of their compounds, so one that has been made can seem unstable, most of all where that element is among its competing phases."], "caution": "The crystal's structure or ground state is in some doubt; see the notes after the results.", "values": {"mean_charges_e": {"Ti": 1.18, "Ta": 0.3, "Co": -1.47}, "mean_basin_volumes_Å3": {"Ti": 11.1, "Ta": 18.0, "Co": 15.7}}, "structure": {"cell": {"a": 5.038, "b": 8.389, "c": 8.493}, "sites": [["Ti", "8i", 0, 0, 0.1657], ["Ta", "8h", 0, 0.3366, 0], ["Co", "8f", 0.25, 0.25, 0.25]], "relaxed_in": "r²SCAN", "starting_structure": "a calculated one from the Alexandria database"}, "ground_state": {"method": "r²SCAN", "program": "our DFT code", "energy_above_hull_meV_per_atom": 109, "magnetic_order": "ferromagnetic", "kind_of_order_is_decided_in_this_method": false}, "notes_on_the_results": {"notes": ["The remaining notes are on the crystal's structure and ground state.", "The magnetic order is undecided, since the lowest states are too close to rank with confidence. DFT often gives a metal weak moments that the real one lacks, so this one's may not be real."]}, "run_times": {"this_property": ["Our DFT code, r²SCAN single point with Bader charges (6 atoms, 10×10×10 k-mesh, spin-polarised): 1.9 min on 4 vCPUs (AMD EPYC)."]}}